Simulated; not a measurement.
{"formula": "SiSe2", "space_group": "Ibam", "property": "relaxed structure and ground state", "method": {"name": "r²SCAN0", "program": "dft", "in_general": "The crystal is relaxed with density functional theory in a plane-wave PAW code, using r²SCAN0, a hybrid of r²SCAN with a quarter of exact exchange, with spin. DFT starts from a learned potential's guess (PET-MAD or PET-OMat) where that lies near the starting structure, and from the starting structure too where the guess goes far. A few collinear magnetic orders are tried wherever a moment survives, and the relaxation keeps the starting symmetry unless such an order lowers it. All this is at 0 K, for perfectly ordered crystals, without zero-point energy, spin–orbit coupling, a Hubbard U or long-range dispersion forces. Here r²SCAN relaxes each crystal first and searches its magnetic orders. r²SCAN0 then relaxes it again on a coarser k-mesh, and its energy is corrected to the usual mesh by the change that r²SCAN shows between the two. In HSE06, where we tested it, that leaves an error of about 2 meV per atom in an insulator, and up to 20 in a metal. Where both functionals give a crystal no moments and a gap of over 0.15 eV, and r²SCAN shows that the coarser mesh displaces its structure, that is corrected in the same way."}, "structure": {"cell": {"a": 6.19, "b": 10.142, "c": 5.852}, "sites": [["Si", "4a", 0, 0, 0.25], ["Se", "8j", 0.2019, 0.1188, 0]], "relaxed_in": "r²SCAN0", "starting_structure": "a measured one from the Crystallography Open Database", "before_relaxation": {"space_group": "Ibam", "cell": {"a": 5.998, "b": 9.669, "c": 5.851}, "sites": [["Si", "4a", 0, 0, 0.25], ["Se", "8j", 0.2116, 0.1234, 0]]}}, "values": {"volume_Å3_per_atom": 30.61, "density_g_per_cm3": 3.36, "formation_energy_eV_per_atom": -0.579, "band_gap_eV": 3.94, "least_direct_gap_eV": 4.11, "magnetic_order": "none"}, "measured": ["Measured at an unlisted temperature: a = 5.998 Å, b = 9.669 Å and c = 5.851 Å (Peters and Krebs, Acta Crystallographica B 38, 1270, 1982; COD 2107125). The relaxed volume is 8.3% larger. In the measured cell, the relaxed fractional coordinates put every atom within 0.08 Å of its measured place."], "notes_on_the_results": {"notes": ["Relaxed SiSe₂: space group Ibam, 6 atoms in the primitive cell, 30.61 Å³ per atom, 3.36 g/cm³", "Neighbours: Si has 4 Se at 2.27 Å [SiSe₄ tetrahedron, angles 100 to 116°]. Se has 2 Si at 2.27 Å (80° apart). The shortest Si–Si distance is 2.93 Å.", "The strongest bonds, judged by their lengths, form chains, and the shortest contact between those is Se–Se at 4.00 Å.", "Formation energy: −0.579 eV per atom, from Si (space group Fd-3m) and trigonal Se (space group P3_121).", "Magnetism: no moments.", "r²SCAN had relaxed the crystal to 30.58 Å³ per atom.", "Band gap (r²SCAN0): 3.94 eV, indirect, from a point near k = (0.59, 0, 0) to a point near k = (0, 1, 0.07). The least direct gap is 4.11 eV, at the zone-boundary point k = (0, 1, 0). On this structure r²SCAN's gap is 2.42 eV, and its least direct gap is 2.56 eV. Here k is in the reciprocal axes of the conventional cell."]}, "run_times": {"this_calculation": ["r²SCAN single point, 3 runs (6 atoms): from 5 s (32 k-points) to 7 s (240 k-points) on 4 vCPUs, summing to 18 s.", "r²SCAN relaxation (6 atoms, 48 k-points, 7 steps): 11 s on 4 vCPUs (Intel Xeon).", "r²SCAN relaxation (6 atoms, 240 k-points, 2 steps): 4 s on 16 vCPUs (AMD EPYC).", "r²SCAN0 relaxation (6 atoms, 32 k-points, 7 steps): 48 s on 16 vCPUs (Intel Xeon).", "r²SCAN single point with band energies, 2 runs (6 atoms, 72 k-points): 5 s (bands at 11 k-points) and 8 s (bands at 77 k-points) on 4 vCPUs (Intel Xeon).", "r²SCAN0 single point with band energies (6 atoms, 4×4×4 k-mesh, bands at 3 k-points): 22 s on 16 vCPUs (Intel Xeon).", "Together these used 23 vCPU-minutes."]}}